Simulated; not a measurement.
{"formula": "K2Na2Sb2F10·3H2O", "space_group": "Cmcm", "property": "orbital make-up of the electronic states", "method": {"name": "r²SCAN, with Löwdin's projections of the states", "program": "our DFT code", "known_error": "In our tests on 61 crystals, our DFT code and VASP agreed within 0.05 eV on a centre and 1 point on a share nine times in ten, but another choice of orbitals often changes a share by 10 to 60% of itself, and typically moves a centre by 0.1 eV, or by 0.3 for an early metal's d and 0.7 for a metal's p."}, "notes": ["Our DFT code projects the states on free atoms' orbitals, made orthogonal by Löwdin's method, and our own script averages over energy, so counts and shares are approximate.", "A shell's centre is the mean energy of the middle 80% of its filled states, over all its element's atoms, and its marks are the means around their 10% and 90% points. Its count includes its share of the bonds, so a formally empty shell has one too.", "What a shell has below the lowest energy that is counted, as in the 2s bands of N, O and F, is left out, so its count can be short.", "Energies are from the valence-band top, and states are counted down to −12 eV, or −17 for K 3p and Sb 5s. A shell may have gaps between its marks, so its centre is a mean and needn't be a level. Weight in a distant band can pull a mark far out, and the centre too.", "The shares of the highest filled and the lowest empty state are means over any states that are degenerate with them. Those within 0.3 eV can differ, since a flatter band nearby can outweigh that state.", "The rest of the states lies in shells that aren't named, such as most elements' outer s, or in no orbital, as between the atoms. Most metals' empty p shells aren't projected on, so their neighbours' counts and shares take in part of that weight.", "These states are calculated without spin–orbit coupling, which would split Sb 5p.", "The remaining notes are on the crystal's structure and ground state.", "The gap in r²SCAN is typically 20 to 30% too narrow, by our tests."], "values": {"filled_shells": {"K 3p": {"electrons_per_atom": 6.0, "centre_eV": -11.16, "lower_mark_eV": -11.2, "upper_mark_eV": -11.1}, "Sb 5s": {"electrons_per_atom": 1.6, "centre_eV": -5.25, "lower_mark_eV": -8.4, "upper_mark_eV": -0.1}, "Sb 5p": {"electrons_per_atom": 1.2, "centre_eV": -3.85, "lower_mark_eV": -5.1, "upper_mark_eV": -0.3}, "O 2p": {"electrons_per_atom": 5.0, "centre_eV": -3.66, "lower_mark_eV": -7.3, "upper_mark_eV": -1.5}, "H 1s": {"electrons_per_atom": 0.4, "centre_eV": -6.96, "lower_mark_eV": -7.3, "upper_mark_eV": -4.2}, "F 2p": {"electrons_per_atom": 5.7, "centre_eV": -3.35, "lower_mark_eV": -5.3, "upper_mark_eV": -2.3}}, "shares_within_0.3_eV_of_the_valence_band_top_percent": {"F 2p": 48, "Sb 5s": 36, "Sb 5p": 12, "the rest": 4}, "shares_within_0.3_eV_of_the_conduction_band_bottom_percent": {"Sb 5p": 50, "F 2p": 11, "H 1s": 8, "O 2p": 2, "Sb 5s": 1, "the rest": 28}, "shares_of_the_highest_filled_state_percent": {"F 2p": 49, "Sb 5s": 37, "Sb 5p": 12, "the rest": 2}, "shares_of_the_lowest_empty_state_percent": {"Sb 5p": 48, "F 2p": 10, "H 1s": 9, "O 2p": 1, "Sb 5s": 1, "the rest": 32}}, "structure": {"cell": {"a": 8.488, "b": 8.591, "c": 17.303}, "sites": [["K", "8e", 0.2379, 0, 0], ["Na", "8f", 0, 0.2598, 0.1164], ["Sb", "8f", 0, 0.259, 0.6319], ["O", "4c", 0, 0.3223, 0.25], ["O", "8g", 0.2376, 0.0152, 0.25], ["H", "8g", 0.0923, 0.3907, 0.25], ["H", "16h", 0.169, 0.0268, 0.2056], ["F", "8f", 0, 0.0055, 0.6282], ["F", "8f", 0, 0.2149, 0.5185], ["F", "8f", 0, 0.4826, 0.5893], ["F", "16h", 0.2384, 0.2527, 0.6033]], "relaxed_in": "r²SCAN", "starting_structure": "a measured one from the Crystallography Open Database"}, "ground_state": {"method": "r²SCAN", "program": "our DFT code", "energy_above_hull_meV_per_atom": 0, "magnetic_order": "none"}, "notes_on_the_results": {"notes": ["The highest energy at which K 3p holds most of the states is −11.11 eV, and the next band begins 2.60 eV above that.", "The remaining notes are on the crystal's structure and ground state.", "The crystal's relaxation began in space group P2_1/m with 50 atoms in the primitive cell, and ended within 0.03 Å of the higher symmetry of space group Cmcm."]}, "run_times": {"this_property": ["Our DFT code, r²SCAN single point with density of states (50 atoms, 48 k-points, 324-point k-mesh for the density of states): 2.2 min on 16 vCPUs (AMD EPYC)."]}}